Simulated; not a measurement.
{"material": "A free film of anatase (I4₁/amd) TiO2 with (100) faces, 8 layers of cations thick, at -2% biaxial strain, bare", "series": ["A free film of anatase (I4₁/amd) TiO2 with (100) faces, 8 layers of cations thick, bare. What changes is the strain."], "method": "Plane-wave PAW DFT in VASP 6.6.1, with static nuclei and a 600 eV cutoff, on a neutral periodic film of Ti16O32 with 14 Å of vacuum and a dipole correction. It was cut from the crystal's r²SCAN+rVV10 structure (indexed on a cell of 3.775, 3.775 and 9.530 Å at 90.0°, 90.0° and 90.0°), with a face of 3.699 × 9.339 Å at 90.0°. Energies are on a 3×1 k-mesh that is shifted off Γ. Levels are on a 4×2 one with Γ, which can miss a band's edge, and so are HSE06's energies, as differences from r²SCAN+rVV10's. One-shot HSE06 is HSE06's energy and levels on r²SCAN+rVV10's orbitals, without self-consistency. There is no vibrational energy, substrate or electrode. The learned potential PET-MAD, with an electrostatic term of ours, relaxed 203 arrangements of a face on 1 cut between the layers of cations, with the inside held, and then 10 whole films. With its steps, r²SCAN+rVV10 relaxed 1 structure. No larger cell was searched, and no other phase unless the film fell into it. Every atom was free, with no symmetry. The other functionals' values are single points on that structure and on its crystal's. By our own marks, a film keeps its phase if at most a twentieth of its middle layers' bonds break, as few are new, and as vectors they lie within 0.35 Å of the crystal's on average. A bond that moves by over 1.2 Å counts as broken.", "known_errors": ["r²SCAN+rVV10's bare surface energies, as means over Wulff shapes, against 17 measured on oxides, nearly all by calorimetry on powders: 28% off on average (our mark is 25%), and 7 are too large in size; the changes between them are 79% off (mark 50%), and 37 of 49 go the right way. This missed our marks. The measurements disagree too: monoclinic ZrO2 has 3.45 J/m² by its heat of solution (Radha et al., 2009), and 1.93 by that of adsorbing water (Drazin and Castro, 2015).", "r²SCAN+rVV10's shifts of the outer atoms, against 18 from diffraction on TiO2, Al2O3, MgO and ZnO: 64% off on average (our mark is 40%), and 12 are too large in size; 16 of 18 have the right sign. This missed our marks.", "The crystals' ionisation energies in HSE06, one-shot or self-consistent, against 9 from photoemission on oxides and GaN: 7% off on average (our mark is 10%), and 3 are too large in size; the changes between them are 71% off (mark 50%), and 24 of 27 go the right way. This missed our marks.", "A search with twice the effort, from another seed, found a lower form, by over 0.02 J/m², in 0 of 40 bare films that keep their phase. The largest gain was 0.00 J/m², or 0% of their mean surface energy.", "The records give the forms so found, but a film with no such start may have missed as much.", "In PBEsol, Quantum ESPRESSO's energies for each area differ from VASP's by 1.1% on average, in 82 of our bare films.", "On average over the 83 of our bare TiO2 films that had both, one-shot HSE06 differs from self-consistent HSE06 by 1.2% in the energy for each area, -0.04 eV (-0.4%) in the ionisation energy and +0.40 eV (+10.1%) in the gap.", "All these functionals put the anatase, brookite and α-PbO₂-type crystals under rutile, but calorimetry has the first two 27 and 7 meV per cation over it (Ranade et al., 2002), so comparisons of TiO2's phases are biased against rutile."], "thickness_at_the_crystal's_density_nm": 1.53, "r²SCAN+rVV10_phase": "Of the 60 bonds that its middle has as cut, it has broken 0, and it has made 0 new. As vectors they lie 0.07 Å from the crystal's. The coordination there is 5.9. So it keeps its phase.", "energies": {"about": "The film's energy over that of its crystal under the same strain, for the area of its two faces, so it's their mean.", "surface_energy_J_per_m2": {"r²SCAN+rVV10": 0.933, "r²SCAN": 0.741, "PBEsol": 0.65, "LDA": 0.869, "one-shot HSE06": 0.642, "spread_as_percent_of_the_main_value": 31}, "the_compound's_usual_phase": "rutile (P4₂/mnm)", "the_film's_energy_over_that_phase's_crystal_meV_per_cation": {"r²SCAN+rVV10": 275.8, "r²SCAN": 192.7, "PBEsol": 139.0, "LDA": 203.4, "one-shot HSE06": 109.8}, "its_own_crystal's_part_of_that_meV_per_cation": {"r²SCAN+rVV10": 24.2, "r²SCAN": -7.1, "PBEsol": -36.3, "LDA": -30.9, "one-shot HSE06": -63.2}}, "r²SCAN+rVV10_stress": {"about": "The film's stress beyond its crystal's, as the mean of its two faces. It's positive where a face would shrink, and x is along the cell's first axis.", "surface_stress_N_per_m": {"xx": 2.73, "yy": 1.13, "xy": 0.0}, "the_crystal's_own_GPa": {"xx": -9.18, "yy": -5.29, "xy": 0.0}}, "levels_eV": {"the_top's_vacuum_over_the_bottom's": {"r²SCAN+rVV10": 0.0, "r²SCAN": 0.0, "PBEsol": 0.0, "LDA": 0.0}, "about_the_edges": "Against the vacuum beside each face. The film's own edges are its last filled and first empty levels, wherever in the film they lie. The crystal's edges are those of the bulk, placed by the mean potential at the middle layers' cations, so they leave out surface states and confinement.", "the_film's_own_edges": {"r²SCAN+rVV10": {"top": {"ionisation_energy": 7.37, "electron_affinity": 4.76}, "bottom": {"ionisation_energy": 7.38, "electron_affinity": 4.76}, "gap": 2.61}, "one-shot HSE06": {"top": {"ionisation_energy": 8.07, "electron_affinity": 3.95}, "bottom": {"ionisation_energy": 8.07, "electron_affinity": 3.95}, "gap": 4.12}}, "the_crystal's_edges": {"r²SCAN+rVV10": {"top": {"ionisation_energy": 7.38, "electron_affinity": 4.87}, "bottom": {"ionisation_energy": 7.38, "electron_affinity": 4.87}, "gap": 2.51}, "one-shot HSE06": {"top": {"ionisation_energy": 8.07, "electron_affinity": 4.06}, "bottom": {"ionisation_energy": 8.08, "electron_affinity": 4.06}, "gap": 4.01}}}, "r²SCAN+rVV10_structure": {"about": "Coordinations are Hoppe's effective ones, with their weighted bond lengths. An anion's charge is Bader's, with its hydrogens'. A face's anions are those down to 1.2 Å under its outer layer of cations.", "space_group_within_0.05_A": "Pmna", "its_cut_leaves_two_like_faces": true, "the_crystal": {"coordination": 5.9, "bond_A": 1.931, "bader_charge_e": 2.36, "anions": ["4 O on 3 cations at 1.94 Å, -1.18 e"]}, "layers_of_cations_from_the_top": {"coordination": [4.5, 5.7, 5.9, 5.9, 5.9, 5.9, 5.7, 4.5], "bond_A": [1.872, 1.933, 1.924, 1.933, 1.933, 1.924, 1.933, 1.872], "bader_charge_e": [2.27, 2.33, 2.36, 2.36, 2.36, 2.36, 2.33, 2.27]}, "spacings_between_them_A": [1.677, 2.1, 1.794, 2.029, 1.794, 2.1, 1.677], "their_changes_from_the_crystal's_percent": [-12.6, 9.5, -6.5, 5.8, -6.5, 9.5, -12.6], "each_face's_anions_and_any_foreign_ones_inside": {"top": ["2 O on 2 cations at 1.82 Å, -1.02 e", "2 O on 3 cations at 1.98 Å, -1.24 e"], "bottom": ["2 O on 2 cations at 1.82 Å, -1.02 e", "2 O on 3 cations at 1.98 Å, -1.24 e"]}, "cell_A": [[3.699, 0.0, 0.0], [0.0, 9.339, 0.0], [0.0, 0.0, 27.9]], "fractional_positions": {"O": "0.5006 0.7142 0.7495; 0.0006 0.5365 0.7493; 0.5006 0.3018 0.7401; 0.0007 0.9491 0.7401; 0.0007 0.2100 0.6726; 0.5007 0.0403 0.6726; 0.0007 0.7796 0.6719; 0.5007 0.4707 0.6718; 0.5007 0.2929 0.6038; 0.0007 0.9569 0.6038; 0.5007 0.7111 0.6025; 0.0007 0.5386 0.6023; 0.0007 0.2099 0.5351; 0.5007 0.0393 0.5350; 0.0007 0.7883 0.5337; 0.5007 0.4609 0.5336; 0.5005 0.2880 0.4662; 0.0005 0.9607 0.4662; 0.5006 0.7096 0.4649; 0.0006 0.5390 0.4648; 0.0004 0.2102 0.3976; 0.5004 0.0376 0.3975; 0.0004 0.7919 0.3962; 0.5004 0.4560 0.3961; 0.5003 0.2783 0.3281; 0.0003 0.9694 0.3280; 0.5003 0.7087 0.3274; 0.0003 0.5390 0.3273; 0.0002 0.8000 0.2598; 0.5004 0.4474 0.2598; 0.0002 0.2126 0.2506; 0.5002 0.0349 0.2505", "Ti": "0.0006 0.7569 0.7361; 0.5006 0.4939 0.7359; 0.5007 0.2531 0.6759; 0.0007 0.9973 0.6759; 0.0007 0.7531 0.6007; 0.5008 0.4966 0.6005; 0.5007 0.2533 0.5363; 0.0008 0.9960 0.5363; 0.0005 0.7529 0.4637; 0.5005 0.4957 0.4635; 0.5003 0.2521 0.3993; 0.0004 0.9957 0.3993; 0.0003 0.7517 0.3240; 0.5003 0.4959 0.3240; 0.5002 0.2553 0.2639; 0.0002 0.9922 0.2639"}}, "run_times": ["a crystal's r²SCAN+rVV10 relaxation in VASP, with steps from PET-MAD, 3 runs (6 atoms): 218 to 526 s each on 8 vCPUs (AMD EPYC, Intel Xeon).", "a search of the faces with the learned potential PET-MAD, 2 runs (48 atoms): 102 to 172 s each on 16 vCPUs (AMD EPYC).", "a film's r²SCAN+rVV10 relaxation in VASP, with steps from PET-MAD (48 atoms): 638 s on 16 vCPUs (AMD EPYC).", "a film's single points in VASP, in r²SCAN+rVV10, r²SCAN, PBEsol and the LDA, with Bader's charges by critic2 (48 atoms): 1,504 s on 16 vCPUs (Intel Xeon).", "a film's one-shot HSE06 single point in VASP, after one in r²SCAN+rVV10 (48 atoms): 1,159 s on 16 vCPUs (AMD EPYC).", "a crystal's single points in VASP, in r²SCAN+rVV10, r²SCAN, PBEsol and the LDA, with Bader's charges by critic2, 4 runs (6 atoms): 139 to 302 s each on 8 vCPUs (AMD EPYC).", "a crystal's one-shot HSE06 single point in VASP, after one in r²SCAN+rVV10, 4 runs (6 atoms): 133 to 351 s each on 8 vCPUs (AMD EPYC)."]}